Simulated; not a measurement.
{"material": "amorphous Zr₀.₇Ti₀.₃O₂ on Si", "family": "amorphous insulators on silicon, germanium and other cubic channels", "design": {"channel": "Si", "host": "Zr", "guest": "Ti", "share": 0.3, "nitrogen": 0}, "what": "one periodic stack of amorphous Zr₀.₇Ti₀.₃O₂ and Si(001), with two interfaces", "formula": "Ti11Zr26O90Si88", "method": "A stack is periodic, with two abrupt interfaces on Si(001), and has no native oxide, interlayer, hydrogen or fixed charge. The insulator has just enough extra anions to take the electrons of the faces' cut bonds. The insulator was melted and quenched between the faces by the learned potential PET-MAD, with every mass set to 25 u, under restraints that keep the channel whole, its back bonds free of anions, the anions apart and the film unpolarised. Then r²SCAN relaxed it for up to about eight steps at one k-point, with the channel's inner planes held, and lined up the two sides by the potentials at their atoms. The insulator's edges are medians over 6 cells of the glass alone, which PET-MAD quenched and r²SCAN relaxed. They are from PBE0 with 1/ε∞ of exact exchange, in one snapshot of PET-MAD's zero-point and 300 K vibrations. The channel's edges are HSE06's at r²SCAN's lattice, with the valence edge raised as spin–orbit coupling raises r²SCAN's. The code is our DFT code, but for the channel's lattice and spin–orbit shift and the glass's ε∞, which are VASP's.", "check_against_measurements": {"summary": "This method failed its check, against internal photoemission from one group on 12 channels and photoemission from seven groups on silicon. Between channels, a change in the insulator's conduction edge over the channel's valence edge was 0.68 eV off (root mean square), where 0.5 was allowed and predicting no change gives 0.70. A change of insulator was 0.69 eV off for electrons, against 0.64, and 0.87 for holes, against 0.92. Without silica, both were about twice as far off as predicting no change. Against internal photoemission, the conduction edges of insulators other than silica lay 0.5 eV too low on silicon, on average, and 0.5 eV too high on germanium. Barriers for holes were 0.7 eV too high on average, and Al₂O₃'s and HfO₂'s on silicon 0.9 to 2.3 eV too high. Nine of the alloy channels weren't compared, SiGe among them. The channel's gap, which the barrier for electrons subtracts, is unchecked, as are the density, the permittivity and the bonds.", "properties": {}}, "caveats": ["The potential feels no long-range field, and it sets where the ions near the interface end up, and so the interface's dipole. Melting eight pairs again in r²SCAN moved their mean barriers by up to 0.7 eV, and the standard errors leave that out.", "A stack has a gap if r²SCAN gives it over 0.3 eV at its one k-point. The others are averaged in, and the mean is unsound if they are the majority.", "By our own rule, a cell is partly crystallised if its cations' strongest Bragg peak is over half a perfect crystal's. Glassy ones have 0.15 to 0.4 of it, and some lie between.", "The hybrid's gaps of these glasses can miss those of real films by about 2 eV either way. Silica's is 9.9 eV against a measured 8.9 (Afanas'ev and Stesmans, 2000)."], "why_null": "On silicon, melts by this potential put the conduction edges of Al₂O₃, AlN and ZrO₂ 0.9 to 1.7 eV below those from internal photoemission, so such melts' barriers are left null where the cations are mostly Al or mostly Zr.", "against_photoemission": "This very pair wasn't compared. In the check's ZrO₂ on Si, the insulator's conduction edge over the channel's valence edge is 0.57 eV below the median of 3 series of measurements (whose values span 1.0 eV), and the barrier for holes is 0.30 eV above the median of 3 series of measurements (whose values span 0.6 eV). This design may miss by another amount.", "this_stack": {"electron_barrier_ev": null, "hole_barrier_ev": null, "r2scan_gap_at_one_k_point_ev": 0.594}, "mean_of_all_stacks": {"electron_barrier_ev": null, "hole_barrier_ev": null, "percent_with_a_gap": 70.0}, "partly_crystallised": false, "strongest_bragg_peak_of_the_cations": 0.334, "mean_atom_of_the_channel_faces": {"bonds_to_insulator_anions": 2.0, "bonds_to_insulator_cations": 0.0, "bonds_along_the_face": 0.0, "share_with_under_four_bonds": 0.0}, "largest_force_left_ev_angstrom": 0.081, "quench_ps": 13.8, "structure_from_learned_potential": {"lattice_angstrom": [[10.88, 0.0, 0.0], [0.0, 10.88, 0.0], [0.0, 0.0, 29.898]], "sites_fractional": [["Si", 0.0158, 0.0188, 0.4525], ["Si", 0.2259, 0.2199, 0.4517], ["Si", 0.0202, 0.504, 0.453], ["Si", 0.2252, 0.7148, 0.4644], ["Si", 0.5188, 0.0174, 0.4542], ["Si", 0.7271, 0.223, 0.4525], ["Si", 0.5162, 0.5093, 0.4558], ["Si", 0.7237, 0.7203, 0.4563], ["Si", 0.1264, 0.3674, 0.4069], ["Si", 0.3729, 0.1166, 0.4083], ["Si", 0.128, 0.8668, 0.4143], ["Si", 0.3713, 0.6218, 0.4136], ["Si", 0.6218, 0.3702, 0.4092], ["Si", 0.874, 0.1226, 0.4074], ["Si", 0.6245, 0.8703, 0.4111], ["Si", 0.8734, 0.6189, 0.4115], ["Si", 0.9964, 0.2491, 0.3625], ["Si", 0.2472, 0.9913, 0.3647], ["Si", 0.9986, 0.7486, 0.3663], ["Si", 0.2515, 0.4993, 0.3645], ["Si", 0.4955, 0.2474, 0.3638], ["Si", 0.7481, 0.9948, 0.364], ["Si", 0.4953, 0.748, 0.3658], ["Si", 0.749, 0.4967, 0.3645], ["Si", 0.125, 0.125, 0.3184], ["Si", 0.375, 0.375, 0.3184], ["Si", 0.125, 0.625, 0.3184], ["Si", 0.375, 0.875, 0.3184], ["Si", 0.625, 0.125, 0.3184], ["Si", 0.875, 0.375, 0.3184], ["Si", 0.625, 0.625, 0.3184], ["Si", 0.875, 0.875, 0.3184], ["Si", 0.0, 0.0, 0.2729], ["Si", 0.25, 0.25, 0.2729], ["Si", 0.0, 0.5, 0.2729], ["Si", 0.25, 0.75, 0.2729], ["Si", 0.5, 0.0, 0.2729], ["Si", 0.75, 0.25, 0.2729], ["Si", 0.5, 0.5, 0.2729], ["Si", 0.75, 0.75, 0.2729], ["Si", 0.125, 0.375, 0.2274], ["Si", 0.375, 0.125, 0.2274], ["Si", 0.125, 0.875, 0.2274], ["Si", 0.375, 0.625, 0.2274], ["Si", 0.625, 0.375, 0.2274], ["Si", 0.875, 0.125, 0.2274], ["Si", 0.625, 0.875, 0.2274], ["Si", 0.875, 0.625, 0.2274], ["Si", 0.0, 0.25, 0.1819], ["Si", 0.25, 0.0, 0.1819], ["Si", 0.0, 0.75, 0.1819], ["Si", 0.25, 0.5, 0.1819], ["Si", 0.5, 0.25, 0.1819], ["Si", 0.75, 0.0, 0.1819], ["Si", 0.5, 0.75, 0.1819], ["Si", 0.75, 0.5, 0.1819], ["Si", 0.125, 0.125, 0.1365], ["Si", 0.375, 0.375, 0.1365], ["Si", 0.125, 0.625, 0.1365], ["Si", 0.375, 0.875, 0.1365], ["Si", 0.625, 0.125, 0.1365], ["Si", 0.875, 0.375, 0.1365], ["Si", 0.625, 0.625, 0.1365], ["Si", 0.875, 0.875, 0.1365], ["Si", 0.9985, 0.0071, 0.0906], ["Si", 0.2428, 0.2539, 0.0894], ["Si", 0.997, 0.5049, 0.0887], ["Si", 0.2471, 0.7536, 0.0899], ["Si", 0.5012, 0.0032, 0.0894], ["Si", 0.7487, 0.2504, 0.0915], ["Si", 0.4939, 0.5115, 0.0908], ["Si", 0.7458, 0.7543, 0.0876], ["Si", 0.1189, 0.381, 0.0407], ["Si", 0.3763, 0.1334, 0.0458], ["Si", 0.1264, 0.8862, 0.0457], ["Si", 0.3722, 0.6372, 0.0409], ["Si", 0.6264, 0.3857, 0.0508], ["Si", 0.8753, 0.1331, 0.0435], ["Si", 0.6268, 0.8879, 0.0388], ["Si", 0.8746, 0.6319, 0.0414], ["Si", 0.9635, 0.2838, 0.995], ["Si", 0.2662, 0.9981, 0.9997], ["Si", 0.9859, 0.7829, 0.9993], ["Si", 0.2671, 0.4876, 0.997], ["Si", 0.484, 0.2871, 0.0062], ["Si", 0.7819, 0.994, 0.9933], ["Si", 0.4729, 0.7901, 0.9949], ["Si", 0.7557, 0.4868, 0.0003], ["O", 0.118, 0.6099, 0.4678], ["O", 0.9097, 0.7586, 0.5751], ["O", 0.7526, 0.6656, 0.7542], ["O", 0.4097, 0.7147, 0.6406], ["O", 0.7817, 0.8607, 0.8012], ["Ti", 0.2249, 0.4266, 0.7174], ["O", 0.9642, 0.2677, 0.5793], ["O", 0.1072, 0.355, 0.6786], ["O", 0.4935, 0.0316, 0.6346], ["O", 0.2885, 0.5277, 0.8132], ["O", 0.4548, 0.0577, 0.9035], ["Ti", 0.8158, 0.1483, 0.6301], ["O", 0.8238, 0.0325, 0.5833], ["O", 0.9728, 0.7714, 0.7706], ["Ti", 0.923, 0.9271, 0.5541], ["O", 0.3267, 0.5419, 0.5876], ["Zr", 0.4664, 0.9853, 0.5684], ["Zr", 0.0016, 0.3832, 0.8101], ["Zr", 0.2742, 0.7219, 0.5842], ["O", 0.6597, 0.5207, 0.8384], ["Ti", 0.8794, 0.3545, 0.5382], ["O", 0.0039, 0.2737, 0.7549], ["O", 0.9549, 0.8063, 0.8597], ["O", 0.0598, 0.7486, 0.9541], ["O", 0.5172, 0.7554, 0.9425], ["O", 0.4444, 0.4932, 0.8862], ["O", 0.1191, 0.1218, 0.4678], ["O", 0.3032, 0.5697, 0.6942], ["Zr", 0.1173, 0.7917, 0.8932], ["Zr", 0.6762, 0.4545, 0.6171], ["O", 0.2523, 0.745, 0.7501], ["O", 0.1297, 0.759, 0.6233], ["O", 0.6771, 0.5334, 0.9576], ["Zr", 0.157, 0.9597, 0.6339], ["O", 0.482, 0.306, 0.8321], ["O", 0.9774, 0.433, 0.4987], ["Zr", 0.144, 0.1765, 0.9081], ["O", 0.7555, 0.4444, 0.6783], ["O", 0.9679, 0.5617, 0.6652], ["Ti", 0.588, 0.7357, 0.6294], ["O", 0.559, 0.5543, 0.6654], ["O", 0.292, 0.2801, 0.4942], ["O", 0.0692, 0.9659, 0.574], ["Zr", 0.4222, 0.208, 0.6397], ["O", 0.0901, 0.5007, 0.7513], ["O", 0.3681, 0.895, 0.9821], ["O", 0.6372, 0.174, 0.786], ["O", 0.7371, 0.7103, 0.8842], ["O", 0.9599, 0.5634, 0.8216], ["O", 0.8866, 0.0033, 0.7462], ["Zr", 0.819, 0.6887, 0.8265], ["Zr", 0.3752, 0.3512, 0.5468], ["Ti", 0.3873, 0.7269, 0.7139], ["Zr", 0.4667, 0.5528, 0.8147], ["O", 0.7633, 0.6635, 0.6267], ["Zr", 0.6001, 0.6086, 0.9036], ["O", 0.9912, 0.2333, 0.9424], ["O", 0.8176, 0.0546, 0.8398], ["O", 0.497, 0.3797, 0.6092], ["Ti", 0.5683, 0.0032, 0.6916], ["O", 0.0176, 0.0862, 0.6461], ["O", 0.8056, 0.4196, 0.7629], ["Ti", 0.7584, 0.6636, 0.5604], ["O", 0.7826, 0.2722, 0.4999], ["O", 0.6374, 0.8205, 0.6788], ["O", 0.2205, 0.3301, 0.5812], ["Ti", 0.3977, 0.5123, 0.6434], ["O", 0.559, 0.9489, 0.8369], ["O", 0.5489, 0.2508, 0.96], ["O", 0.5549, 0.4139, 0.7648], ["O", 0.6027, 0.6087, 0.5772], ["Ti", 0.6753, 0.008, 0.8048], ["Zr", 0.4466, 0.2217, 0.7714], ["Zr", 0.1156, 0.6681, 0.795], ["O", 0.1543, 0.6336, 0.8663], ["O", 0.3412, 0.363, 0.6687], ["Zr", 0.7933, 0.8375, 0.7293], ["O", 0.4714, 0.4551, 0.5032], ["O", 0.2516, 0.1297, 0.6345], ["O", 0.4924, 0.1622, 0.7039], ["O", 0.6737, 0.2407, 0.8798], ["O", 0.2937, 0.3196, 0.7537], ["Zr", 0.0099, 0.1103, 0.7196], ["O", 0.5857, 0.8459, 0.5844], ["O", 0.1538, 0.9764, 0.7027], ["O", 0.3015, 0.2811, 0.9042], ["O", 0.262, 0.7372, 0.5168], ["O", 0.0338, 0.0695, 0.873], ["O", 0.8662, 0.307, 0.8442], ["O", 0.8786, 0.8812, 0.9849], ["O", 0.7635, 0.7557, 0.5073], ["Zr", 0.9711, 0.9465, 0.8125], ["O", 0.2008, 0.066, 0.9571], ["Zr", 0.8381, 0.1593, 0.8934], ["O", 0.7284, 0.2772, 0.6057], ["Zr", 0.6553, 0.5273, 0.7284], ["O", 0.805, 0.4964, 0.562], ["O", 0.6221, 0.6124, 0.4655], ["Zr", 0.2577, 0.468, 0.8827], ["O", 0.1559, 0.8527, 0.8169], ["O", 0.467, 0.968, 0.5016], ["O", 0.7702, 0.0609, 0.9446], ["O", 0.8957, 0.2434, 0.6781], ["O", 0.0986, 0.0558, 0.7789], ["Ti", 0.9453, 0.705, 0.6385], ["Zr", 0.6881, 0.3359, 0.8177], ["O", 0.9393, 0.9623, 0.4941], ["Zr", 0.4571, 0.878, 0.889], ["O", 0.2235, 0.5185, 0.9464], ["Zr", 0.246, 0.9429, 0.7622], ["O", 0.1188, 0.3444, 0.8597], ["O", 0.6225, 0.1221, 0.4663], ["O", 0.3637, 0.0672, 0.7849], ["O", 0.311, 0.9068, 0.5894], ["O", 0.4967, 0.6479, 0.7513], ["O", 0.8559, 0.3836, 0.9825], ["O", 0.6416, 0.9553, 0.7453], ["O", 0.2824, 0.8676, 0.8921], ["O", 0.4892, 0.7085, 0.8521], ["Zr", 0.4852, 0.23, 0.8983], ["O", 0.3773, 0.3866, 0.9931], ["Zr", 0.9283, 0.4093, 0.7071], ["Zr", 0.1067, 0.2545, 0.6221], ["O", 0.9131, 0.8247, 0.6762], ["O", 0.4387, 0.1773, 0.5687], ["O", 0.4051, 0.8942, 0.7126], ["O", 0.7149, 0.0649, 0.6673]]}, "structure_after_r2scan": {"lattice_angstrom": [[10.88, 0.0, 0.0], [0.0, 10.88, 0.0], [0.0, 0.0, 29.898]], "sites_fractional": [["Si", 0.0203, 0.0167, 0.4518], ["Si", 0.2225, 0.2238, 0.4549], ["Si", 0.0203, 0.5051, 0.4541], ["Si", 0.2275, 0.7119, 0.4635], ["Si", 0.521, 0.017, 0.4544], ["Si", 0.7304, 0.2194, 0.4528], ["Si", 0.5218, 0.5057, 0.4559], ["Si", 0.7245, 0.7183, 0.456], ["Si", 0.1257, 0.3683, 0.4081], ["Si", 0.373, 0.1215, 0.4113], ["Si", 0.1323, 0.8655, 0.4143], ["Si", 0.3735, 0.6175, 0.4144], ["Si", 0.6269, 0.3685, 0.4096], ["Si", 0.8761, 0.12, 0.4078], ["Si", 0.6249, 0.8693, 0.4115], ["Si", 0.8745, 0.6188, 0.4118], ["Si", 0.9969, 0.2491, 0.3628], ["Si", 0.2499, 0.9945, 0.3654], ["Si", 0.0, 0.7489, 0.3662], ["Si", 0.2511, 0.4985, 0.3646], ["Si", 0.4965, 0.2479, 0.3644], ["Si", 0.7482, 0.9946, 0.3639], ["Si", 0.4953, 0.7467, 0.3659], ["Si", 0.7502, 0.497, 0.3643], ["Si", 0.125, 0.125, 0.3184], ["Si", 0.375, 0.375, 0.3184], ["Si", 0.125, 0.625, 0.3184], ["Si", 0.375, 0.875, 0.3184], ["Si", 0.625, 0.125, 0.3184], ["Si", 0.875, 0.375, 0.3184], ["Si", 0.625, 0.625, 0.3184], ["Si", 0.875, 0.875, 0.3184], ["Si", 0.0, 0.0, 0.2729], ["Si", 0.25, 0.25, 0.2729], ["Si", 0.0, 0.5, 0.2729], ["Si", 0.25, 0.75, 0.2729], ["Si", 0.5, 0.0, 0.2729], ["Si", 0.75, 0.25, 0.2729], ["Si", 0.5, 0.5, 0.2729], ["Si", 0.75, 0.75, 0.2729], ["Si", 0.125, 0.375, 0.2274], ["Si", 0.375, 0.125, 0.2274], ["Si", 0.125, 0.875, 0.2274], ["Si", 0.375, 0.625, 0.2274], ["Si", 0.625, 0.375, 0.2274], ["Si", 0.875, 0.125, 0.2274], ["Si", 0.625, 0.875, 0.2274], ["Si", 0.875, 0.625, 0.2274], ["Si", 0.0, 0.25, 0.1819], ["Si", 0.25, 0.0, 0.1819], ["Si", 0.0, 0.75, 0.1819], ["Si", 0.25, 0.5, 0.1819], ["Si", 0.5, 0.25, 0.1819], ["Si", 0.75, 0.0, 0.1819], ["Si", 0.5, 0.75, 0.1819], ["Si", 0.75, 0.5, 0.1819], ["Si", 0.125, 0.125, 0.1365], ["Si", 0.375, 0.375, 0.1365], ["Si", 0.125, 0.625, 0.1365], ["Si", 0.375, 0.875, 0.1365], ["Si", 0.625, 0.125, 0.1365], ["Si", 0.875, 0.375, 0.1365], ["Si", 0.625, 0.625, 0.1365], ["Si", 0.875, 0.875, 0.1365], ["Si", 0.9996, 0.0053, 0.0911], ["Si", 0.2444, 0.2518, 0.0898], ["Si", 0.9983, 0.5023, 0.089], ["Si", 0.2487, 0.7518, 0.0903], ["Si", 0.5021, 0.0011, 0.0896], ["Si", 0.7499, 0.2491, 0.0921], ["Si", 0.4951, 0.5094, 0.0911], ["Si", 0.7473, 0.7526, 0.088], ["Si", 0.1199, 0.3764, 0.041], ["Si", 0.3763, 0.1299, 0.0461], ["Si", 0.1271, 0.8835, 0.0465], ["Si", 0.3722, 0.6329, 0.0411], ["Si", 0.6269, 0.3824, 0.0512], ["Si", 0.8753, 0.1298, 0.0443], ["Si", 0.6272, 0.8839, 0.0391], ["Si", 0.8761, 0.6292, 0.042], ["Si", 0.9646, 0.2779, 0.9962], ["Si", 0.2669, 0.9929, 0.0007], ["Si", 0.9879, 0.7795, 0.0008], ["Si", 0.2683, 0.4816, 0.998], ["Si", 0.4852, 0.2824, 0.0072], ["Si", 0.7828, 0.9892, 0.9952], ["Si", 0.4734, 0.7846, 0.996], ["Si", 0.7587, 0.4825, 0.002], ["O", 0.117, 0.6108, 0.4708], ["O", 0.9135, 0.7552, 0.5757], ["O", 0.7511, 0.6537, 0.7534], ["O", 0.4176, 0.7037, 0.6383], ["O", 0.7776, 0.8469, 0.8008], ["Ti", 0.2358, 0.4206, 0.7191], ["O", 0.9894, 0.2594, 0.5759], ["O", 0.1269, 0.3483, 0.6809], ["O", 0.5057, 0.036, 0.6339], ["O", 0.2925, 0.5142, 0.8159], ["O", 0.4647, 0.0454, 0.9049], ["Ti", 0.8344, 0.1504, 0.6241], ["O", 0.8325, 0.0296, 0.5814], ["O", 0.9708, 0.7585, 0.7723], ["Ti", 0.9321, 0.9198, 0.5527], ["O", 0.3343, 0.5326, 0.5855], ["Zr", 0.4686, 0.9817, 0.568], ["Zr", 0.004, 0.3696, 0.8095], ["Zr", 0.2811, 0.7128, 0.5823], ["O", 0.6604, 0.5074, 0.84], ["Ti", 0.8844, 0.3469, 0.5393], ["O", 1.0, 0.2608, 0.7528], ["O", 0.9536, 0.7921, 0.86], ["O", 0.0615, 0.7453, 0.9552], ["O", 0.5171, 0.7475, 0.9435], ["O", 0.4467, 0.4815, 0.8878], ["O", 0.1182, 0.1215, 0.4697], ["O", 0.2997, 0.5672, 0.6907], ["Zr", 0.1175, 0.7839, 0.8939], ["Zr", 0.6864, 0.4535, 0.6158], ["O", 0.2531, 0.7268, 0.755], ["O", 0.1347, 0.7464, 0.6222], ["O", 0.6802, 0.5279, 0.9588], ["Zr", 0.1602, 0.9417, 0.6354], ["O", 0.4843, 0.292, 0.8327], ["O", 0.9781, 0.4308, 0.4996], ["Zr", 0.1434, 0.1677, 0.9085], ["O", 0.7612, 0.431, 0.6778], ["O", 0.9767, 0.551, 0.6645], ["Ti", 0.594, 0.7332, 0.6288], ["O", 0.5676, 0.5511, 0.6656], ["O", 0.2719, 0.2869, 0.5008], ["O", 0.0764, 0.9562, 0.5744], ["Zr", 0.413, 0.2069, 0.6387], ["O", 0.0946, 0.4898, 0.7531], ["O", 0.3683, 0.889, 0.9835], ["O", 0.6404, 0.1627, 0.7868], ["O", 0.7358, 0.7, 0.8841], ["O", 0.9587, 0.5485, 0.823], ["O", 0.8842, 0.9917, 0.747], ["Zr", 0.8186, 0.6756, 0.8268], ["Zr", 0.3811, 0.3495, 0.5479], ["Ti", 0.3829, 0.7126, 0.716], ["Zr", 0.4703, 0.5411, 0.8155], ["O", 0.7707, 0.6553, 0.627], ["Zr", 0.6004, 0.5984, 0.9052], ["O", 0.9921, 0.2251, 0.9436], ["O", 0.8141, 0.0384, 0.8409], ["O", 0.51, 0.3759, 0.6094], ["Ti", 0.5907, 0.0179, 0.6879], ["O", 0.0183, 0.0691, 0.6467], ["O", 0.8098, 0.4096, 0.7623], ["Ti", 0.7654, 0.6613, 0.559], ["O", 0.7879, 0.267, 0.5006], ["O", 0.65, 0.8247, 0.676], ["O", 0.2622, 0.3097, 0.5999], ["Ti", 0.4081, 0.5067, 0.6429], ["O", 0.5538, 0.9378, 0.8344], ["O", 0.5497, 0.2441, 0.9609], ["O", 0.5594, 0.4016, 0.7662], ["O", 0.6101, 0.6062, 0.5778], ["Ti", 0.6737, 0.9948, 0.8035], ["Zr", 0.447, 0.2112, 0.7716], ["Zr", 0.1134, 0.6565, 0.7973], ["O", 0.1542, 0.6244, 0.8675], ["O", 0.3736, 0.3642, 0.6771], ["Zr", 0.7931, 0.8249, 0.7289], ["O", 0.48, 0.4425, 0.5028], ["O", 0.2524, 0.1099, 0.6412], ["O", 0.4985, 0.1573, 0.7044], ["O", 0.6773, 0.2334, 0.8808], ["O", 0.2946, 0.311, 0.7574], ["Zr", 0.01, 0.0941, 0.7203], ["O", 0.5897, 0.8443, 0.5844], ["O", 0.1478, 0.9565, 0.7043], ["O", 0.3035, 0.269, 0.9047], ["O", 0.2699, 0.7359, 0.5159], ["O", 0.0309, 0.0583, 0.8741], ["O", 0.8694, 0.2897, 0.8426], ["O", 0.8809, 0.8779, 0.9863], ["O", 0.7705, 0.7544, 0.5069], ["Zr", 0.968, 0.9346, 0.8133], ["O", 0.201, 0.0579, 0.9573], ["Zr", 0.8392, 0.1465, 0.8938], ["O", 0.7574, 0.2836, 0.5974], ["Zr", 0.6589, 0.512, 0.7281], ["O", 0.8136, 0.497, 0.5613], ["O", 0.6228, 0.6123, 0.4685], ["Zr", 0.2595, 0.4565, 0.8839], ["O", 0.1525, 0.8433, 0.8186], ["O", 0.4696, 0.9647, 0.5019], ["O", 0.7698, 0.0548, 0.9459], ["O", 0.9264, 0.2513, 0.6677], ["O", 0.0963, 0.0438, 0.7791], ["Ti", 0.9506, 0.6954, 0.638], ["Zr", 0.6908, 0.3239, 0.8179], ["O", 0.946, 0.9567, 0.4938], ["Zr", 0.4578, 0.8672, 0.8889], ["O", 0.2237, 0.5104, 0.9471], ["Zr", 0.2457, 0.9279, 0.7627], ["O", 0.1183, 0.334, 0.8604], ["O", 0.6252, 0.1203, 0.4681], ["O", 0.3602, 0.0579, 0.7838], ["O", 0.318, 0.8976, 0.592], ["O", 0.496, 0.6326, 0.7522], ["O", 0.8587, 0.3794, 0.9841], ["O", 0.6443, 0.9495, 0.7427], ["O", 0.2835, 0.8599, 0.8926], ["O", 0.49, 0.6968, 0.8531], ["Zr", 0.4887, 0.2192, 0.8994], ["O", 0.3799, 0.3824, 0.9931], ["Zr", 0.9371, 0.4036, 0.7063], ["Zr", 0.1093, 0.239, 0.626], ["O", 0.9205, 0.8104, 0.6776], ["O", 0.4427, 0.1728, 0.5683], ["O", 0.3916, 0.8765, 0.7142], ["O", 0.7338, 0.0843, 0.667]]}, "definitions": "The barrier for holes is the channel's valence edge less the insulator's, and that for electrons is the insulator's conduction edge less the channel's. By our own rule, the glass's valence edge passes over one filled level for every 20 anions, which in oxides usually puts it 0.2 to 0.7 eV under the highest, and with nitrogen can put it further. Its conduction edge passes over up to as many empty levels that are spread over fewer than ten atoms.", "run_times": ["r²SCAN and HSE06 on the channel's crystal in our DFT code (8 atoms): 26 s on 16 vCPUs (Intel Xeon).", "melt, quench and vibrations of the glass with PET-MAD, 6 runs (99 atoms): 1,515 to 1,631 s each on 4 vCPUs (AMD EPYC).", "r²SCAN relaxation of the glass in our DFT code, 6 runs (99 atoms): 95 to 451 s each on 16 vCPUs (AMD EPYC, Intel Xeon).", "levels of the glass in our DFT code, once with HSE06 and twice with dielectric-dependent PBE0, 6 runs (99 atoms): 178 to 382 s each on 16 vCPUs (AMD EPYC, Intel Xeon).", "melt and quench of the insulator on the channel with PET-MAD, 10 runs (215 atoms): 474 to 1,211 s each on 16 vCPUs (AMD EPYC, Intel Xeon).", "r²SCAN relaxation of the stack in our DFT code, 10 runs (215 atoms): 147 to 498 s each on 16 vCPUs (AMD EPYC, Intel Xeon)."]}